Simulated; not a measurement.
{"formula": "YCl3", "space_group": "C2/m", "property": "the cohesive energy", "method": {"name": "diffusion Monte Carlo on cohesion, starting from the crystal as relaxed in r²SCAN+rVV10", "program": "QMCPACK 4.4.0; Quantum ESPRESSO 7.5", "as_run": ["QMCPACK calculated the energy by diffusion Monte Carlo, with the nodes of LDA's orbitals, for the structure that r²SCAN+rVV10 relaxed, and moved no atom."], "by_quantity": ["cohesive energy: diffusion Monte Carlo"], "in_general": "Fixed-node diffusion Monte Carlo on LDA's orbitals with ccECP pseudopotentials, extrapolated from two supercells and two time steps, without vibrations or spin–orbit coupling. In our tests this set-up missed twelve simple crystals' measurements without zero-point energy (Goldzak et al., 2022) by 0.05 eV per atom on average and 0.12 at most. r²SCAN's average was 0.06. This set-up missed some compounds of Ti or later groups' metals by up to 0.8. Quantum ESPRESSO gives the crystal's orbitals and size corrections, and QMCPACK its energy. The free atoms are QMCPACK's on PySCF's orbitals, or PySCF's alone for H, Li, Be, Na and Mg. Our own scripts extrapolate the energies.", "caveats": ["Spin–orbit coupling, which is left out, lowers the free atoms by about 0.04 eV per atom, by measured or calculated levels, so the cohesive energy of YCl₃ is too high by up to about that much, here and in a functional alike.", "The error is that of the walks' statistics and of the extrapolation from two supercells to an endless crystal, with an allowance for the fixed nodes and the pseudopotentials. That allowance, 0.06 eV per atom, mostly cancels between two forms of one formula. But a run scatters by about 0.02, or about its statistical error where that is larger, and such scatter doesn't cancel."]}, "notes": ["QMCPACK calculated the energy by diffusion Monte Carlo, with the nodes of LDA's orbitals, for the structure that r²SCAN+rVV10 relaxed, and moved no atom.", "The error is that of the walks' statistics and of the extrapolation from two supercells to an endless crystal, with an allowance for the fixed nodes and the pseudopotentials. That allowance, 0.06 eV per atom, mostly cancels between two forms of one formula. But a run scatters by about 0.02, or about its statistical error where that is larger, and such scatter doesn't cancel. The statistical error is a chosen aim, which longer walks would lower."], "caution": "Some of these results are doubtful; see the notes after them.", "structure": {"cell": {"a": 6.855, "b": 11.826, "c": 6.332, "beta": 110.98}, "sites": [["Y", "4g", 0, 0.1663, 0], ["Cl", "4i", 0.22, 0, 0.2527], ["Cl", "8j", 0.2408, 0.178, 0.755]], "relaxed_in": "r²SCAN+rVV10", "starting_structure": "a measured one from the Crystallography Open Database"}, "values": {"cohesive_energy_by_diffusion_Monte_Carlo_in_eV_per_atom": 4.76, "correction_by_diffusion_Monte_Carlo_to_the_cohesive_energy_in_eV_per_atom": 0.01}, "notes_on_the_results": {"notes": ["Cohesive energy by diffusion Monte Carlo: 4.76 ± 0.09 eV per atom, from free atoms with the same pseudopotentials, without zero-point motion.", "r²SCAN+rVV10 itself gives 4.75 eV per atom, so the correction by diffusion Monte Carlo is 0.01 ± 0.09.", "The walks were in supercells of 8 and 32 atoms at a time step of 0.025 Ha⁻¹, and in the smaller at 0.05 too. Their cohesive energies were first corrected in LDA, by −0.046 and −0.002 eV per atom for their k-points, and by −0.664 and −0.166 for their size, after Kwee, Zhang and Krakauer (2008). The extrapolation to an endless crystal then changes the larger's by +0.049, and that to no time step by +0.004. The walks' statistics alone give an error of 0.031. Spin–orbit coupling, which is left out, lowers the free atoms by about 0.04 eV per atom, by measured or calculated levels, so the cohesive energy of YCl₃ is too high by up to about that much, here and in a functional alike. In our tests, repeated runs of single compounds of Sc, Y and La differed by up to about 0.2 eV per atom, so the cohesive energy of YCl₃ may be less sure than its error suggests."], "on_the_method": {"caveats": ["In our tests, repeated runs of single compounds of Sc, Y and La differed by up to about 0.2 eV per atom, so the cohesive energy of YCl₃ may be less sure than its error suggests."], "uncertainty_of_the_calculation": {"cohesive energy": "0.09 eV per atom"}}}, "run_times": {"this_calculation": ["Quantum ESPRESSO, LDA ground states without and with the KZK finite-size correction (8 atoms, 4×4×4 k-mesh, 240 Ry cutoff): 1.9 min on 16 vCPUs (Intel Xeon)."]}}